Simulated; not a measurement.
{"formula": "C9H18Cl2N6OS", "space_group": "P-1", "property": "relaxed structure and formation energy", "method": {"name": "r²SCAN+rVV10", "program": "dft", "known_error": "On molecular and organic crystals with hydrogen in our tests, none with a Hubbard U, it put 14 formation energies 0.1 eV per atom below their measured enthalpies, and made volumes 5% too small, on average. Its competing phases and elements may have used any of our builds. Put on one zero, their energies agreed within 0.13 meV per atom in nine of ten, but about one magnetic run in fifty ended in another state."}, "notes": ["The hull is built from a list of measured and predicted phases of these elements, in the same method. Most of those were relaxed by a learned potential and then loosely by DFT, which in a few left the potential's cell as it was.", "The formation energy leaves out zero-point energy, which matters with so much hydrogen, and in our tests those of compounds rich in N–H bonds lay 0.06 to 0.19 eV per atom below their measured enthalpies.", "The cohesive energy is relative to free atoms, and not to free molecules.", "An organic compound can lie far above the hull and still keep, since its bonds change only over high barriers.", "The groups are judged by their atoms' distances, and leave out bonds to metals.", "A label such as C1 counts that element's sites, in the structure's order.", "The formation energy is relative to graphite, H₂ molecules, O₂ molecules, N₂ molecules, orthorhombic S₈ and Cl₂ molecules.", "Our list of phases has no other structure of this formula, so none was compared.", "In a crystal of molecules, the gap in r²SCAN+rVV10 was typically 35 to 45% narrower than by G₀W₀ in our tests."], "values": {"formation_energy_eV_per_atom": -0.263, "energy_above_hull_meV_per_atom": 176, "cohesive_energy_eV_per_atom": 4.28, "band_gap_eV": 2.6, "gap_is_direct": false, "least_direct_gap_eV": 2.65, "density_g_per_cm3": 1.5, "volume_Å3_per_atom": 9.82, "magnetic_order": "none", "covalent_groups_of_non_metals_per_formula_unit": {"C9H16N6S": 1, "H2O": 1}, "dimensions_of_bonding": 0, "is_polar": false, "nearest_neighbours_Å": {"H–O": 0.98, "H–N": 1.01, "C–H": 1.09, "C–N": 1.3, "C–C": 1.4, "C–S": 1.73, "H–Cl": 2.08}, "neighbours": {"C1": "1 H at 1.09 Å, 1 N at 1.33 Å and 1 C at 1.40 Å (N–C–C 125°)", "C2": "3 N (1 at 1.32, 1 at 1.33 and 1 at 1.35 Å)", "C3 and C7": "1 N at 1.30 to 1.35 Å and 2 C at 1.40 to 1.50 Å", "C4": "3 C (2 at 1.40 and 1 at 1.47 Å)", "C5 and C9": "3 H at 1.09 to 1.10 Å and 1 C at 1.48 to 1.50 Å", "C6": "3 H at 1.09 Å and 1 S at 1.80 Å", "C8": "2 N at 1.32 and 1.36 Å (122° apart) and 1 S at 1.73 Å", "H1, H9 and H12": "1 N at 1.02 to 1.03 Å, facing 1 Cl at 2.16 to 2.22 Å (N–H···Cl 153 to 158°)", "H2, H3, H5, H10, H11, H13, H14, H15, H16 and H17": "1 C at 1.09 to 1.10 Å", "H4 and H8": "1 N at 1.01 to 1.02 Å, facing 1 Cl at 2.30 to 2.49 Å (N–H···Cl 146 to 148°)", "H6 and H7": "1 O at 0.98 Å, facing 1 Cl at 2.08 to 2.18 Å (O–H···Cl 167 to 175°)", "H18": "1 N at 1.05 Å, facing 1 O at 1.62 Å (N–H···O 176°)", "O": "2 H at 0.98 Å (105° apart)", "N1": "1 C at 1.30 Å and 1 N at 1.36 Å (C–N–N 116°)", "N2": "1 H at 1.03 Å, 1 C at 1.35 Å and 1 N at 1.36 Å (C–N–N 120°)", "N3": "2 C at 1.32 and 1.33 Å (117° apart)", "N4 and N5": "2 H at 1.01 to 1.02 Å (119 to 123° apart) and 1 C at 1.32 to 1.33 Å", "N6": "1 H at 1.05 Å and 2 C at 1.35 and 1.36 Å (C–N–C 123°)", "S": "2 C at 1.73 and 1.80 Å (100° apart)", "Cl1": "1 H at 2.08 Å", "Cl2": "2 H at 2.17 and 2.22 Å (58° apart)"}, "lowest_mixture_of_other_formulas": [{"formula": "NH4Cl", "space_group": "P-43m", "share_of_atoms": 0.324, "formation_energy_eV_per_atom": -0.706, "structure_is_from": "the Materials Project"}, {"formula": "C", "share_of_atoms": 0.207}, {"formula": "(NH4)2S", "space_group": "Fm-3m", "share_of_atoms": 0.173, "formation_energy_eV_per_atom": -0.377, "structure_is_from": "OQMD"}, {"formula": "NH4CH2O2N", "space_group": "Ibam", "share_of_atoms": 0.149, "formation_energy_eV_per_atom": -0.731, "structure_is_from": "the Materials Project"}, {"formula": "C3H6N6", "space_group": "P2_1/c", "share_of_atoms": 0.113, "formation_energy_eV_per_atom": -0.23}, {"formula": "(NH4)2S5", "space_group": "P2_1/c", "share_of_atoms": 0.034, "formation_energy_eV_per_atom": -0.3, "structure_is_from": "the Materials Project"}], "energy_above_that_mixture_meV_per_atom": 176}, "structure": {"cell": {"a": 7.553, "b": 10.212, "c": 10.552, "alpha": 69.71, "beta": 73.89, "gamma": 77.48}, "sites": [["C", "2i", 0.0114, 0.1683, 0.2503], ["C", "2i", 0.0287, 0.4195, 0.3877], ["C", "2i", 0.0383, 0.0789, 0.6205], ["C", "2i", 0.0858, 0.0255, 0.2906], ["C", "2i", 0.2422, 0.0426, 0.6171], ["C", "2i", 0.2407, 0.5067, 0.9476], ["C", "2i", 0.2771, 0.9944, 0.2385], ["C", "2i", 0.2836, 0.2372, 0.1125], ["C", "2i", 0.3877, 0.8534, 0.2668], ["H", "2i", 0.1147, 0.6018, 0.2533], ["H", "2i", 0.1337, 0.7991, 0.7077], ["H", "2i", 0.135, 0.4727, 0.9187], ["H", "2i", 0.1821, 0.4459, 0.6845], ["H", "2i", 0.1801, 0.5487, 0.0342], ["H", "2i", 0.1804, 0.8723, 0.0182], ["H", "2i", 0.1998, 0.0298, 0.9345], ["H", "2i", 0.2416, 0.6117, 0.5796], ["H", "2i", 0.23, 0.2691, 0.4628], ["H", "2i", 0.2747, 0.9476, 0.6986], ["H", "2i", 0.3207, 0.0278, 0.5177], ["H", "2i", 0.2899, 0.4712, 0.3264], ["H", "2i", 0.3128, 0.5844, 0.8592], ["H", "2i", 0.311, 0.7781, 0.2597], ["H", "2i", 0.2929, 0.1288, 0.6294], ["H", "2i", 0.4076, 0.8159, 0.3733], ["H", "2i", 0.4772, 0.1461, 0.8051], ["H", "2i", 0.5114, 0.0832, 0.1086], ["O", "2i", 0.2721, 0.938, 0.9696], ["N", "2i", 0.0331, 0.8013, 0.453], ["N", "2i", 0.0887, 0.291, 0.4678], ["N", "2i", 0.1061, 0.2721, 0.1641], ["N", "2i", 0.1483, 0.5414, 0.618], ["N", "2i", 0.1554, 0.5057, 0.3173], ["N", "2i", 0.3686, 0.1029, 0.1524], ["S", "2i", 0.4179, 0.3601, 0.9893], ["Cl", "2i", 0.0632, 0.2321, 0.8634], ["Cl", "2i", 0.4802, 0.6958, 0.6107]], "relaxed_in": "r²SCAN+rVV10", "before_relaxation": {"source": "a measured one from the Crystallography Open Database", "space_group": "P-1", "cell": {"a": 7.652, "b": 10.481, "c": 11.076, "alpha": 67.37, "beta": 71.67, "gamma": 75.93}, "sites": [["C", "2i", 0.0089, 0.1646, 0.2522], ["C", "2i", 0.0373, 0.4188, 0.3847], ["C", "2i", 0.0467, 0.0798, 0.6172], ["C", "2i", 0.0816, 0.0226, 0.2935], ["C", "2i", 0.2458, 0.0415, 0.6175], ["C", "2i", 0.2493, 0.4977, 0.9503], ["C", "2i", 0.2704, 0.9898, 0.2407], ["C", "2i", 0.2829, 0.2303, 0.1144], ["C", "2i", 0.3812, 0.848, 0.2681], ["H", "2i", 0.1233, 0.5916, 0.2567], ["H", "2i", 0.1329, 0.795, 0.7161], ["H", "2i", 0.1533, 0.4763, 0.9233], ["H", "2i", 0.1663, 0.4603, 0.6928], ["H", "2i", 0.17, 0.5278, 0.0281], ["H", "2i", 0.1833, 0.8778, 0.0133], ["H", "2i", 0.2071, 0.0278, 0.9436], ["H", "2i", 0.2229, 0.6088, 0.5931], ["H", "2i", 0.2354, 0.2687, 0.4603], ["H", "2i", 0.2721, 0.9691, 0.6969], ["H", "2i", 0.2883, 0.005, 0.5678], ["H", "2i", 0.29, 0.4756, 0.3228], ["H", "2i", 0.2967, 0.5563, 0.8861], ["H", "2i", 0.3029, 0.7831, 0.2683], ["H", "2i", 0.3104, 0.1181, 0.6103], ["H", "2i", 0.4038, 0.8109, 0.3681], ["H", "2i", 0.4929, 0.1509, 0.7936], ["H", "2i", 0.4954, 0.0691, 0.1158], ["O", "2i", 0.2757, 0.946, 0.9669], ["N", "2i", 0.0239, 0.8023, 0.4573], ["N", "2i", 0.0995, 0.2906, 0.4621], ["N", "2i", 0.1056, 0.2674, 0.165], ["N", "2i", 0.1375, 0.5443, 0.6196], ["N", "2i", 0.1614, 0.5056, 0.3164], ["N", "2i", 0.3655, 0.0964, 0.1534], ["S", "2i", 0.4216, 0.3511, 0.9933], ["Cl", "2i", 0.0531, 0.2328, 0.8661], ["Cl", "2i", 0.4749, 0.6886, 0.6046]]}}, "measured": ["The calculation began from the structure of COD 2009445 (Cousson et al., Acta Crystallographica C, 1994, doi:10.1107/S0108270193006638)."], "notes_on_the_results": {"notes": ["DFT reaches this structure both by itself and after a learned potential has taken the relaxation's first steps. No distortion of lower symmetry was looked for, except any that an order of spins or orbitals brings, so the crystal may be unstable against one.", "Its volume ends 6% smaller than in the measured structure from which it began. The calculation leaves out thermal and zero-point expansion.", "The strongest bonds, judged by their lengths, form separate C₉H₁₆N₆S and H₂O groups and single Cl atoms, and the shortest contact between those is H–O at 1.62 Å. Between atoms other than H it is O–N at 2.67 Å.", "No moments survive from a start with parallel spins.", "The band gap is indirect, from a point near k = (0.36, −0.29, 0.47) to the zone-boundary point k = (0.5, 0, 0.5). At their nearest, the two edges' k-points lie 0.21 Å⁻¹ apart. The least direct gap lies at a point near k = (0.36, −0.21, 0.4). Here k is in the reciprocal axes of the conventional cell."]}, "run_times": {"relaxation_and_ground_state": ["The learned potential PET-MAD, first guess at the structure, which DFT may not use (74 atoms): 80 s on 4 vCPUs (AMD EPYC).", "r²SCAN+rVV10 single point, 2 runs (74 atoms, 12 k-points, spin-polarised): 11 to 20 s each on 16 vCPUs.", "r²SCAN+rVV10 relaxation, 5 runs (74 atoms): from 8 s (12 k-points, 2 steps) to 51 s (60 k-points, 2 steps) on 16 vCPUs, summing to 2.9 min.", "r²SCAN+rVV10 single point with band energies, 3 runs (74 atoms, 12 k-points): from 15 s (bands at 30 k-points) to 26 s (bands at 84 k-points) on 16 vCPUs (AMD EPYC), summing to 62 s.", "Together these used 77 vCPU-minutes."]}}